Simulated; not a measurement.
{"formula": "ZnS2", "space_group": "Pa-3", "property": "band gap under pressure", "method": {"name": "r²SCAN, from cells of slightly less and more volume with the shape and atoms relaxed, at 0 K", "program": "dft", "known_error": "In our tests of r²SCAN on nine mostly stiff crystals without moments, the gap's dE/d ln V was on average 1.0 eV from the measured one and its dE/dP 7 meV per GPa, though a soft crystal's error per GPa can be many times that."}, "notes": ["The remaining notes are on the crystal's structure and ground state.", "The gap in r²SCAN is typically 20 to 30% too narrow, by our tests."], "caution": "Some of these results are doubtful; see the notes after them.", "values": {"gap_slope_with_pressure_meV_per_GPa": 3.8, "gap_slope_with_log_volume_eV": -0.3, "least_direct_gap_slope_with_log_volume_eV": 3.6, "hydrostatic_bulk_modulus_GPa": 80.8}, "structure": {"cell": {"a": 5.949}, "sites": [["Zn", "4a", 0, 0, 0], ["S", "8c", 0.3994, 0.3994, 0.3994]], "relaxed_in": "r²SCAN", "starting_structure": "a calculated one from the Materials Project"}, "ground_state": {"method": "r²SCAN", "program": "dft", "energy_above_hull_meV_per_atom": 145, "band_gap_eV": 1.81, "magnetic_order": "none"}, "notes_on_the_results": {"notes": ["With 2% less and more volume (steps of 0.02 in ln V), and the shape and atoms relaxed, the pressure changes by +1.69 and −1.54 GPa, which is a bulk modulus of 80.8 GPa.", "The r²SCAN gap changes by +4 meV when squeezed and by −9 meV when stretched, so dE/d ln V is −0.30 eV and dE/dP is 3.8 meV per GPa. The two sides differ, so that slope is rough.", "The least direct gap changes by −74 meV when squeezed and by +70 meV when stretched, so its dE/d ln V is 3.60 eV and its dE/dP is −44.6 meV per GPa.", "A slope of under 1 eV in the volume is within the method's error, so even its sign is unsure."]}, "run_times": {"this_property": ["r²SCAN relaxation in a fixed cell, 3 runs (12 atoms, 250 k-points): from 5 s (1 step) to 10 s (2 steps) on 16 vCPUs (AMD EPYC), summing to 21 s.", "r²SCAN single point with band energies, 3 runs (12 atoms, 54 k-points, bands at 32 k-points): 8 s each on 4 vCPUs (AMD EPYC), summing to 24 s.", "Together these used 7.2 vCPU-minutes."]}}